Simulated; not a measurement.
{"formula": "Ca3PbF2", "space_group": "Cmcm", "property": "band gap under pressure", "method": {"name": "r²SCAN, from cells of slightly less and more volume with the shape and atoms relaxed, at 0 K", "program": "dft", "known_error": "In our tests of r²SCAN on nine mostly stiff crystals without moments, the gap's dE/d ln V was on average 1.0 eV from the measured one and its dE/dP 7 meV per GPa, though a soft crystal's error per GPa can be many times that."}, "notes": ["The slopes leave out spin–orbit coupling, which can change them.", "The remaining notes are on the crystal's structure and ground state.", "Without spin–orbit coupling, the gap in r²SCAN of a compound of Pb, Bi or Po can be far wider than the real one, as it is in PbTe and Bi₂Te₃.", "With spin–orbit coupling a gap in r²SCAN is usually too narrow, so it needn't be nearer the real one than the gap without."], "caution": "Some of these results are doubtful; see the notes after them.", "values": {"gap_slope_with_pressure_meV_per_GPa": null, "gap_slope_with_log_volume_eV": null, "least_direct_gap_slope_with_log_volume_eV": -3.75, "hydrostatic_bulk_modulus_GPa": 43.0}, "structure": {"cell": {"a": 9.006, "b": 11.647, "c": 5.293}, "sites": [["Ca", "4c", 0, 0.1107, 0.25], ["Ca", "8g", 0.2017, 0.387, 0.25], ["Pb", "4c", 0, 0.6945, 0.25], ["F", "8e", 0.1526, 0, 0]], "relaxed_in": "r²SCAN", "starting_structure": "a calculated one from the Alexandria database"}, "ground_state": {"method": "r²SCAN", "program": "dft", "energy_above_hull_meV_per_atom": 5, "band_gap_eV": 1.23, "band_gap_with_spin_orbit_eV": 0.96, "magnetic_order": "none"}, "notes_on_the_results": {"notes": ["With 2% less and more volume (steps of 0.02 in ln V), and the shape and atoms relaxed, the pressure changes by +0.90 and −0.82 GPa, which is a bulk modulus of 43.0 GPa. Each 1% of volume changes a by 0.35%, b by 0.41% and c by 0.24%.", "The r²SCAN gap changes by +40 meV when squeezed and by −78 meV when stretched. Those make no single slope, as the bottom of the conduction bands moves to another k-point when squeezed. The squeezed side alone gives a dE/d ln V of −1.98 eV and the stretched side −3.91, and neither counts as a result.", "The least direct gap changes by +72 meV when squeezed and by −78 meV when stretched, so its dE/d ln V is −3.75 eV and its dE/dP is 87.1 meV per GPa."]}, "run_times": {"this_property": ["r²SCAN relaxation in a fixed cell, 6 runs (12 atoms, 128 k-points): from 9 s (2 steps) to 27 s (4 steps) on 16 vCPUs, summing to 87 s.", "r²SCAN single point with band energies, 3 runs (12 atoms): from 13 s (48 k-points, bands at 31 k-points) to 26 s (45 k-points, bands at 40 k-points) on 4 vCPUs (Intel Xeon), summing to 57 s.", "Together these used 27 vCPU-minutes."]}}